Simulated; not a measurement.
{"formula": "La(SH)3", "space_group": "P6_3/m", "property": "lattice thermal conductivity", "of": {"temperature_K": 300}, "method": {"name": "the phonons' Boltzmann equation with three-phonon, four-phonon and isotope scattering, and wave-like tunnelling between branches, on forces from r²SCAN", "program": "The DFT code, phono3py 4.13 and FourPhonon 1.3, with our own scripts for the force constants", "known_error": "In our tests near 300 K, some in PBEsol, crystals that were too anharmonic for this method or had imaginary modes came out at 0.3 to 4 times the measured value."}, "notes": ["The crystal is taken as perfectly ordered, and any mixing of its elements on one kind of site, as in a solid solution, would usually lower the conductivity, and greatly if their masses differ widely.", "Wavevectors q are in the reciprocal axes of the conventional cell.", "The remaining notes are on the crystal's structure and ground state.", "The gap in r²SCAN is typically 20 to 30% too narrow, by our tests."], "caution": "Some of these results are doubtful; see the notes after them.", "structure": {"cell": {"a": 8.043, "c": 4.456}, "sites": [["La", "2c", "1/3", "2/3", 0.25], ["H", "6h", 0.25, 0.1089, 0.25], ["S", "6h", 0.4026, 0.0834, 0.25]], "relaxed_in": "r²SCAN", "starting_structure": "a calculated one, made by putting other elements into a structure from the Materials Project or the Crystallography Open Database and relaxing it with the learned potential PET-OMat"}, "values": {"conductivity_W_per_m_K": null}, "ground_state": {"method": "r²SCAN", "program": "dft", "energy_above_hull_meV_per_atom": 0, "magnetic_order": "none"}, "notes_on_the_results": {"notes": ["The conductivity isn't settled, since the calculation gives its phonons a mean width of 31.0% of their frequencies, counting none as over 100%, which is too wide for the method, whose limit is 8%. That width may be the method's error, since the crystal has stiff bonds, with phonons up to 2684 cm⁻¹, and where such bonds swing, as in a molecular ion, this method can overstate four-phonon scattering. Without four-phonon scattering, whose calculated rates are unsure once they are so high, the mean width would be 2.7%. The fitted force constants give no imaginary phonon.", "The solution itself came to 1.55 W/(m K), as a mean over directions. That and the figures below may be far off, and count as no values. In our tests, crystals that were too anharmonic mostly came out at 0.4 to 0.9 times their measured conductivities, but CuI at 4 times. The force constants were fitted to the forces in 86 randomly displaced supercells, with Born charges found by perturbation theory with r²SCAN.", "By direction, the solution came to 1.65 W/(m K) in the plane of a and b, and 1.35 along c.", "The heat capacity is 1.73 MJ/(m³ K). In displacements as large as classical thermal motion's, the cubic forces are 22% of the harmonic ones. The strongest bonds set that figure, which says little of a loosely held atom. Over all the modes, most of which carry little heat, the phonons' widths are on average 31.0% of their frequencies, and would be 2.7% without four-phonon scattering. Four-phonon collisions make 51% of the scattering of those that carry the heat.", "Half of the heat is carried by phonons below 41 cm⁻¹, and nine tenths below 139, in a spectrum that reaches 2684 and whose widest gap runs from 510 to 2678. Half is carried by free paths of over 12 nm, in modes that hold 0.69% of the heat capacity. Half is carried by phonons that are faster than 2.2 km/s, and half by those that live longer than 4.4 ps. These medians follow whichever modes still carry the heat, so more scattering can raise them.", "By frequency, in steps of 20 cm⁻¹ from zero, the shares of the heat are 12, 34, 25, 11, 4, 2, 2, 2 and 4%, with 4% above 180. By branch, counted from the lowest at each wavevector, the first 6 carry 23, 15, 40, 3, 4 and 2%, and the other 36 together 12%.", "These are the 8 modes with the largest shares of the heat on this mesh of 539 wavevectors, each with its number of equivalent wavevectors, its frequency, speed and lifetime, and their joint share: branch 3 at q = (1/7, 0, 1/11), ×12, 41 cm⁻¹, 4.0 km/s, 7.6 ps, 9.1%; branch 3 at q = (1/7, 0, 0), ×6, 25 cm⁻¹, 3.5 km/s, 17 ps, 8.6%; branch 3 at q = (0, 0, 1/11), ×2, 30 cm⁻¹, 4.3 km/s, 25 ps, 7.2%; branch 1 at q = (1/7, 0, 0), ×6, 14 cm⁻¹, 1.9 km/s, 36 ps, 5.1%; branch 3 at q = (1/7, 1/7, 1/11), ×12, 52 cm⁻¹, 3.4 km/s, 4.2 ps, 2.9%; branch 3 at q = (1/7, 0, 2/11), ×12, 64 cm⁻¹, 3.8 km/s, 3.3 ps, 2.7%; branch 1 at q = (1/7, 0, 1/11), ×12, 18 cm⁻¹, 1.9 km/s, 9.5 ps, 2.6%; branch 2 at q = (1/7, 0, 0), ×6, 17 cm⁻¹, 2.4 km/s, 11 ps, 2.5%. The modes nearest Γ also stand for the longer waves that the mesh misses, so their shares, and those of the lowest frequencies, depend on the mesh. The four-phonon rates are sampled at random, so the lifetime and share of a mode that is scattered mostly that way can be far off.", "It would be 81% higher without four-phonon scattering, the same with one isotope of each element, and the same by relaxation times, which treat every collision as resisting the flow. Tunnelling between modes gives 49% of it, or 0.76 W/(m K), which is left out of the shares of the heat above. Our own correction for the longest sound waves, which phono3py's mesh samples poorly, gives 8% of the conductivity. In grains of 100 nm, whose walls scatter every phonon, it is 1.40 W/(m K), or 90% as much. That includes 0.76 W/(m K) of tunnelling, which was calculated again with the walls' scattering added to the modes' widths. Of the heat in those grains, tunnelling aside, half is carried below 42 cm⁻¹ and nine tenths below 157, and the lowest three branches carry 74%. With tunnelling, the conductivity within such a grain is 1.52 W/(m K) along a, 1.52 along b and 1.15 along c. Tunnelling isn't calculated again for the mean values without four-phonon scattering and with one isotope of each element, but is held at 0.76 W/(m K).", "By the fitted force constants, the lowest optical mode at Γ is 71 cm⁻¹, moving the atoms mostly along c, with 78% of its kinetic energy on La and 22% on S; and the lowest mode of the waves that double the cell, at M, is 31 cm⁻¹, moving the atoms mostly perpendicular to c, with 60% of its kinetic energy on La and 39% on S. Under 40 cm⁻¹ the fit can be off by tens of cm⁻¹, and can hide a weak instability. A mode can be low because its atoms are heavy, so these shares needn't show which atom is held most loosely.", "At 300 K its phonons are strongly damped. Heat then also shifts their frequencies, which is left out, and can change the value by a third or more. The widths and the four-phonon share may be too high, and the conductivity too low, since the crystal has stiff bonds, with phonons up to 2684 cm⁻¹, and where such bonds swing, as in a molecular ion, this method can overstate four-phonon scattering. Hydrogen's zero-point motion is large, and its effect on the force constants is left out. In our test, r²SCAN gave LiH 1.5 times its measured conductivity, and NaH 3 times a pressed pellet's.", "A separate calculation of its harmonic spectrum, by frozen waves, found no imaginary mode at its own wavevectors."]}, "run_times": {"this_property": ["Drawing of randomly displaced supercells: 1 s on 4 vCPUs (AMD EPYC).", "r²SCAN single point, 72 runs: from 7 s to 27 s (both of those: 70 atoms, 4 k-points) on 16 vCPUs (Intel Xeon), summing to 15 min.", "r²SCAN single point, 18 runs: from 11 s (56 atoms, 4 k-points) to 24 s (42 atoms, 2×2×2 k-mesh) on 4 vCPUs, summing to 6.5 min.", "r²SCAN DFPT permittivity and Born charges with their ground state (14 atoms, 96 k-points, further k-points of its own for the field's response): 15 s on 16 vCPUs (Intel Xeon).", "phono3py and FourPhonon, phonon Boltzmann transport with three-phonon scattering and randomly sampled four-phonon processes, after a fit of force constants to given forces (14 atoms, 539 three-phonon q-points): 2.7 min on 16 vCPUs (AMD EPYC).", "Together these used 5.2 vCPU-hours."]}}